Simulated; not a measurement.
{"formula": "PuCoAl", "space_group": "Amm2", "property": "electric field gradients and quadrupole couplings", "method": {"name": "r²SCAN", "program": "dft", "known_error": "In our tests on 74 crystals, none a known magnet or with a U, 83 quadrupole couplings lay typically 10% from the measured ones, but small ones can be far off, and in four salts with nearly degenerate d orbitals Fe's Mössbauer splittings were mostly 1.6 to 3 times too large."}, "notes": ["The gradients are for atoms at rest. Vzz is the tensor's principal value of largest size. A coupling is the size of eQVzz/h, for the isotope's tabulated quadrupole moment Q (Stone, IAEA, INDC(NDS)-0833, 2021). A site's number counts its element's sites in the structure's order.", "Spin–orbit coupling is left out, which can move the gradients at and beside Pu. In our tests it moved some heavy elements' by next to nothing, and Bi's in Bi₂Se₃ by over half.", "The gradients are those of the magnetic state, whose order, uneven filling of the orbitals or slight distortion can give a site a gradient or an asymmetry that the structure's symmetry forbids. Where it makes a site's atoms differ, the largest is given. An NQR line leaves out the hyperfine field of that order, which would split it.", "The remaining notes are on the crystal's structure and ground state.", "r²SCAN puts the magnetic metals Cr, Fe and Co too low in energy beside many of their compounds, so one that has been made can seem unstable, most of all where that element is among its competing phases.", "A partly filled 5f shell has several states in r²SCAN, and a calculation can end in one that is up to 0.1 eV per atom above the lowest, with another gap and another ranking of the magnetic orders. In our tests, r²SCAN's volumes for metals with moments on plutonium ran from 6% too small to 10% too large. An order of the 5f electrons can distort a crystal far more here than it really does: in our tests it strained a cubic one by 3.5%.", "The ground state's moments on plutonium are the spins alone, without the orbital moments that spin–orbit coupling brings. The real moments on plutonium, and their order, may be quite different, and in many such metals they vanish.", "DFT can miss strong correlation in the 5f bands of plutonium, so the real states at the Fermi level may be quite different.", "r²SCAN can give a metal moments that are too large, or that the real one lacks, and can choose the wrong order."], "caution": "Some of these results are doubtful; see the notes after them.", "values": {"sites": {"Pu1": {"Vzz_1e21_V_per_m2": null}, "Pu2": {"Vzz_1e21_V_per_m2": null}, "Co1": {"Vzz_1e21_V_per_m2": 2.69, "asymmetry": 0.1, "isotope": "59Co", "quadrupole_coupling_size_MHz": 27.3, "highest_NQR_line_MHz": 5.84}, "Co2": {"Vzz_1e21_V_per_m2": -7.87, "asymmetry": 0.41, "isotope": "59Co", "quadrupole_coupling_size_MHz": 79.9, "highest_NQR_line_MHz": 16.8}, "Al1": {"Vzz_1e21_V_per_m2": -0.57, "asymmetry": 0.38, "Vzz_axis": "along a", "isotope": "27Al", "quadrupole_coupling_size_MHz": 2.02, "highest_NQR_line_MHz": 0.591}, "Al2": {"Vzz_1e21_V_per_m2": 1.4, "asymmetry": 0.71, "Vzz_axis": "at 75° to its shortest bond (to Co)", "isotope": "27Al", "quadrupole_coupling_size_MHz": 4.97, "highest_NQR_line_MHz": 1.38}}}, "structure": {"cell": {"a": 3.98, "b": 11.695, "c": 6.759}, "sites": [["Pu", "2a", 0, 0, 0], ["Pu", "4d", 0, 0.2067, 0.3452], ["Co", "2a", 0, 0, 0.5636], ["Co", "4e", 0.5, 0.1564, 0.0666], ["Al", "2b", 0.5, 0, 0.3393], ["Al", "4e", 0.5, 0.1167, 0.6823]], "relaxed_in": "r²SCAN", "starting_structure": "a calculated one from the Materials Project"}, "ground_state": {"method": "r²SCAN", "program": "dft", "energy_above_hull_meV_per_atom": 94, "magnetic_order": "antiferromagnetic"}, "notes_on_the_results": {"notes": ["In 10²¹ V/m², Vzz comes out as +22.2 (asymmetry 0.07) at Pu1 and +31.3 (asymmetry 0.64) at Pu2. That isn't given as a value, since the f shell may be partly filled, and this calculation can't be relied on for which of its orbitals are filled.", "By Löwdin's projections, Al1's p orbital along the axis of Vzz holds 0.73 electrons, and the two across it 0.71 each on average; Al2's p orbital along the axis of Vzz holds 0.66 electrons, and the two across it 0.72 each on average. These counts move charge from anions to cations, so they compare only between sites with like neighbours, and to about 0.03 electron. In our tests an imbalance of under 0.2 electron followed the gradient poorly.", "At Co1 and Co2, a coarser mesh of k-points may change the gradient by up to a quarter, or by 0.04 × 10²¹ V/m² where it is small.", "The remaining notes are on the crystal's structure and ground state.", "The crystal's relaxation began in space group P-62m with 9 atoms in the primitive cell, and didn't keep that symmetry.", "Another structure of this formula, one built by analogy with a form of CeCoAl, in space group C2/m, lies 9 meV per atom below the crystal.", "Against the structure on which the magnetic orders were first compared, the lowest one's relaxation strains the crystal by up to 2.4% and shifts atoms by up to 0.12 Å."]}, "run_times": {"this_property": ["r²SCAN single point with electric field gradients, 2 runs (18 atoms, spin-polarised): 4.2 min (270 k-points) and 7.0 min (616 k-points) on 16 vCPUs (AMD EPYC).", "r²SCAN single point (18 atoms, 416 k-points, spin-polarised): 6.3 min on 16 vCPUs (AMD EPYC).", "Together these used 4.6 vCPU-hours."]}}